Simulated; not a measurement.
{"formula": "Cu2RuGa", "space_group": "P4/mmm", "property": "magnetic ground state among collinear orders", "method": {"name": "r²SCAN", "program": "dft", "known_error": "On metals with no moment on V to Ni or in an f shell in our tests, it told rightly whether a magnet has a net moment or is an antiferromagnet in 4 of 7, gave moments to 7 of 18 that have no magnetic order, and made weak magnets' moments several times too large. Its competing phases and elements may have used any of our builds. Put on one zero, their energies agreed within 0.13 meV per atom in nine of ten, but about one magnetic run in fifty ended in another state."}, "notes": ["The moments are spins alone, and a site's is that within a sphere whose radius is about 0.4 of its atom's shortest bond.", "r²SCAN can give a metal moments that are too large, or that the real one lacks, and can choose the wrong order."], "caution": "Some of these results are doubtful; see the notes after them.", "values": {"magnetic_order": "ferromagnetic", "kind_of_order_is_decided_in_this_method": true, "net_moment_μB_per_formula_unit": 0.83, "magnetisation_T": 0.19, "site_moments_μB": {"Ru": 0.76}, "spin_polarisation_at_fermi_level_percent": -30, "list_of_orders": [{"order": "parallel spins", "energy_meV_per_magnetic_atom": 0}, {"order": "spins opposed in none of the Ru–Ru pairs at 3.59 Å and half at 3.94 Å", "energy_meV_per_magnetic_atom": 12.6}, {"order": "spins opposed in none of the Ru–Ru pairs at 3.59 Å and all at 3.94 Å (0.6 μB on Ru)", "energy_meV_per_magnetic_atom": 27}, {"order": "spins opposed in half of the Ru–Ru pairs at 3.59 Å and none at 3.94 Å (0.4 μB on Ru)", "energy_meV_per_magnetic_atom": 31}]}, "structure": {"cell": {"a": 3.595, "c": 3.942}, "sites": [["Cu", "2e", 0, 0.5, 0.5], ["Ru", "1a", 0, 0, 0], ["Ga", "1c", 0.5, 0.5, 0]], "relaxed_in": "r²SCAN", "starting_structure": "a calculated one from the Alexandria database"}, "ground_state": {"method": "r²SCAN", "program": "dft", "energy_above_hull_meV_per_atom": 61}, "notes_on_the_results": {"notes": ["By their coarse meshes of k-points, the list's energies can be several meV off.", "The polarisation is averaged over about 0.1 eV, and is negative since it favours the minority spin.", "This is the lowest state found from eight collinear starts. The list's distances and energies, per Ru, are from rougher runs with fewer k-points, on the structure relaxed from parallel spins. With the two compared states relaxed and with the full k-points, the best other state of short period (spins opposed in none of the pairs at 3.59 Å and all at 3.94 Å) lies 24 meV per Ru higher. An order that turns over less often, as with two layers up and two down, or unevenly, as with one spin in four, lies closer to parallel spins, at +12.5 meV per Ru with the full k-points, but isn't counted as the best other state. The list leaves out further states, from +39 up.", "The ground state leaves out spin–orbit coupling, which is strong on Ru, and can change or remove the moments, and with them the order and any gap."]}}